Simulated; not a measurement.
{"formula": "Y6IrSi2", "space_group": "P-62m", "property": "electric field gradients and quadrupole couplings", "method": {"name": "r²SCAN", "program": "dft", "known_error": "These runs use the DFT code's usual PAW data, as the ground state did."}, "notes": ["The gradients are for atoms at rest. Vzz is the tensor's principal value of largest size. A coupling is the size of eQVzz/h, for the isotope's tabulated quadrupole moment Q (Stone, IAEA, INDC(NDS)-0833, 2021). A site's number counts its element's sites in the structure's order.", "Spin–orbit coupling is left out, which can move the gradients at and beside Ir. In our tests it moved some heavy elements' by next to nothing, and Bi's in Bi₂Se₃ by over half.", "The gradients are those of the magnetic state, whose order, uneven filling of the orbitals or slight distortion can give a site a gradient or an asymmetry that the structure's symmetry forbids. Where it makes a site's atoms differ, the largest is given. An NQR line leaves out the hyperfine field of that order, which would split it.", "The remaining notes are on the crystal's structure and ground state.", "r²SCAN can give a metal moments that are too large, or that the real one lacks, and can choose the wrong order."], "caution": "Some of these results are doubtful; see the notes after them.", "structure": {"cell": {"a": 7.817, "c": 4.274}, "sites": [["Y", "3f", 0.4049, 0, 0], ["Y", "3g", 0.7461, 0, 0.5], ["Ir", "1a", 0, 0, 0], ["Si", "2d", "1/3", "2/3", 0.5]], "relaxed_in": "r²SCAN", "starting_structure": "a calculated one from the Open Quantum Materials Database"}, "values": {"sites": {"Y1": {"Vzz_1e21_V_per_m2": 1.15, "asymmetry": 0.43}, "Y2": {"Vzz_1e21_V_per_m2": 4.79, "asymmetry": 0.29}, "Ir": {"Vzz_1e21_V_per_m2": 13.7, "asymmetry": 0.0, "Vzz_axis": "along c", "isotope": "191Ir", "quadrupole_coupling_size_MHz": 270, "highest_NQR_line_MHz": 135}, "Si": {"Vzz_1e21_V_per_m2": 0.81, "asymmetry": 0.0}}}, "ground_state": {"method": "r²SCAN", "program": "dft", "energy_above_hull_meV_per_atom": 64, "magnetic_order": "ferromagnetic"}, "notes_on_the_results": {"notes": ["By Löwdin's projections in the DFT code, Ir's d orbitals hold 8.05 electrons, and dxy + dx²−y² − (dxz + dyz)/2 − dz² is −0.01, with z along the axis of Vzz. These counts move charge from anions to cations, so they compare only between sites with like neighbours, and to about 0.03 electron. A positive imbalance makes Vzz more positive, but uneven p orbitals, which aren't counted, often outweigh it.", "The gradient at Ir is less sure than the known error says.", "At Y1, Y2 and Si, a coarser mesh of k-points may change the gradient by up to a quarter, or by 0.04 × 10²¹ V/m² where it is small."]}, "run_times": {"this_property": ["r²SCAN single point with electric field gradients (9 atoms, 2,299 k-points, spin-polarised): 4.0 min on 4 vCPUs (Intel Xeon).", "r²SCAN single point with electric field gradients on a coarser k-mesh as a check (9 atoms, 960 k-points, spin-polarised): 2.4 min on 4 vCPUs (Intel Xeon).", "r²SCAN single point (9 atoms, 588 k-points, spin-polarised): 24 s on 16 vCPUs (AMD EPYC).", "Together these used 32 vCPU-minutes."]}}